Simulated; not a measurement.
{"property": "migration barrier, by several methods", "host": "HfZrO4", "host_structure": "ordered ferroelectric", "defect": "interstitial Cu", "charge": 1, "unpaired_electrons": 0, "definition": "The highest point of the lowest path that was found on which the guest can travel without end in at least one direction, counted from the defect's lowest form (a form is a relaxed local minimum), at a fixed charge and spin. As for diffusion in equilibrium, the path needn't pass through that form, though a guest that starts there has to get out of it first. The guest may take a host atom's site while that atom stays beside it (within 3.3 Å for the lowest form, unless the path has a lower one, and about 4.7 Å on the way, or 0.3 Å more in the larger cell). It leaves out the energy to form the defect, and any trapping at others. That path is r²SCAN's, for travel along [1 0 0]. A rough first look in r²SCAN tried the charges +2, +1 and 0. This one was taken as the lowest of those over part of the gap. It needn't be the stable one at a given Fermi level.", "in_every_method": "The structures are r²SCAN's, in fixed supercells on the host's r²SCAN lattice, and the other methods' values are at those. A method shares the doubts of those that it builds on. There is no zero-point, thermal or spin–orbit term, and the two functionals have no added dispersion term. The values are for supercells with no spin polarisation, and a state with opposite moments on two parts of the defect can be lower. A charged cell has a uniform background, and no correction, which would nearly cancel in a barrier.", "check_against_measurements": "The only measured barriers of interstitials in oxides were of H, Li and He in TiO₂, SnO₂ and In₂O₃. The methods agreed far better with each other than with those. The search can miss a lower form or path, which no later method would mend, and a measured barrier can include trapping or be along a harder direction.", "methods": [{"method": "r²SCAN", "program": "dft", "how": "Plane-wave PAW DFT, on the host's r²SCAN lattice, with the supercell fixed and all atoms free. Forms were relaxed from many starts and joined by climbing-image elastic bands, in r²SCAN at 420 eV, in 96 sites with one mean-value k-point. The search then went on from its low forms and hops in 240 sites with the Γ point. In all it took 107 relaxations and 50 bands in r²SCAN. r²SCAN's barrier is from single points on the deciding structures, at 520 eV with one mean-value k-point. Those runs were made earlier, and aren't among the times below.", "known_error": "It missed 5 measured barriers in oxides by 0.42 eV on average (at worst 1.16 too low).", "barrier_eV": 1.08}, {"method": "HSE06", "program": "dft", "how": "r²SCAN's value, plus the change from r²SCAN to HSE06 in self-consistent single points, in 96 sites at 520 eV with one mean-value k-point.", "known_error": "It missed 5 measured barriers in oxides by 0.44 eV on average (at worst 1.17 too low).", "barrier_eV": 1.11}, {"method": "RPA+ on r²SCAN's orbitals", "program": "dft", "how": "r²SCAN's value, plus the change from r²SCAN to exact exchange with random-phase correlation and a local short-range correction, evaluated once on r²SCAN's orbitals. That is for the whole cell of 96 sites at 500 eV, without the cores' correlation, at the one k-point (½, ½, 0).", "known_error": "It missed 5 measured barriers in oxides by 0.47 eV on average (at worst 1.16 too low). Another k-point moved its change by up to 0.24 eV in a test with a small gap, and by 0.03 or less in four others.", "barrier_eV": 1.13, "each_run_with_its_scf": ["43.2 minutes on 32 vCPUs, with 31 GiB", "41.4 minutes on 32 vCPUs, with 31 GiB"]}, {"method": "RPA+ on HSE06's orbitals", "program": "dft", "how": "HSE06's value, plus the change from HSE06 to exact exchange with random-phase correlation and a local short-range correction, evaluated once on HSE06's orbitals. That is for the whole cell of 96 sites at 500 eV, without the cores' correlation, at the one k-point (½, ½, 0).", "known_error": "It missed 5 measured barriers in oxides by 0.47 eV on average (at worst 1.16 too low). Other k-points moved its change by up to 0.05 eV in five hops in Si and Ge.", "barrier_eV": 1.15, "each_run_with_its_scf": ["66.1 minutes on 60 vCPUs, with 46 GiB", "86.8 minutes on 60 vCPUs, with 46 GiB"]}, {"method": "CCSD(T) embedded in RPA+", "program": "dft", "how": "The value in RPA+ on HSE06's orbitals, plus the change when coupled cluster with singles, doubles and perturbative triples replaces it for 50 electrons on and around 1 Cu and 4 O, in the same cell and at the same k-point. It keeps about 8 to 11 virtual natural orbitals for each occupied one, with an MP2 correction for more. The rest of the crystal stays in RPA+.", "known_error": "It missed 5 measured barriers in oxides by 0.46 eV on average (at worst 1.13 too low). A larger region or more virtual orbitals moved it by up to 0.03 eV in five simple closed-shell hops.", "barrier_eV": 1.12, "each_run_with_its_scf_and_rpa": ["111.2 minutes on 60 vCPUs, with 46 GiB", "114.4 minutes on 60 vCPUs, with 46 GiB"]}], "warnings_in_those_runs": {"correlation_precision": "With these settings, the correlated method runs partly below double precision."}, "structures": {"about": "r²SCAN's places in the smaller cell, in Å, of the atoms near the change, at the minimum and then at the saddle, where like atoms are paired by nearness. The saddle needn't lie beside the minimum, so the arrows needn't show a single hop, and an atom's periodic image may be nearer to the guest than the place that is shown. A star marks CCSD(T)'s region.", "unit_cell_ang": [[5.079, 0.0, 0.0], [0.0, 5.051, 0.0], [-0.016, 0.0, 5.266]], "supercell_ang": [[0.032, 0.0, -10.531], [0.016, -10.103, -5.266], [-10.141, 0.0, -5.266]], "atoms": ["Cu* 0.00 0.00 0.00 → 1.16 -0.25 0.87", "O* 1.66 -1.40 0.15 → 1.91 -1.61 -0.04", "O* 1.05 1.33 0.95 → 0.89 1.53 1.16", "O* -1.02 -0.82 -1.32 → -0.88 -0.68 -1.20", "O* 1.61 -0.64 2.85 → 1.57 -0.69 2.82", "O -0.86 -1.35 1.41 → -0.79 -1.31 1.42", "O -1.49 1.34 0.75 → -1.52 1.33 0.79", "Zr 2.46 0.34 -0.72 → 2.61 0.27 -0.96", "Hf -0.21 0.36 2.50 → -0.43 0.46 2.53", "Hf -0.21 -2.54 -0.35 → -0.20 -2.41 -0.37", "O 1.11 1.75 -1.72 → 1.13 1.69 -1.67", "Zr 2.32 -2.34 1.97 → 2.38 -2.43 2.01", "Hf -0.19 2.74 -0.33 → -0.19 2.69 -0.30", "O 3.63 1.35 0.71 → 3.56 1.34 0.65", "O -1.45 1.67 -1.89 → -1.44 1.72 -1.86", "Zr -2.81 0.36 -0.68 → -2.72 0.35 -0.66", "Hf -0.18 0.34 -2.99 → -0.19 0.36 -2.94", "O 1.64 -0.64 -2.46 → 1.66 -0.67 -2.54", "O 4.14 -1.32 1.40 → 4.18 -1.36 1.40"]}, "run_times": ["r²SCAN single point, in the DFT code, 2 runs (97 atoms): 15 to 16 s each on 16 vCPUs (AMD EPYC).", "HSE06 single point, in the DFT code, 2 runs (97 atoms): 75 to 86 s each on 16 vCPUs (AMD EPYC).", "RPA+ single point on r²SCAN's orbitals, in the DFT code, 2 runs (97 atoms): 2,488 to 2,591 s each on 32 vCPUs (AMD EPYC).", "RPA+ single point on HSE06's orbitals, in the DFT code, 2 runs (97 atoms): 3,966 to 5,209 s each on 60 vCPUs (Intel Xeon).", "CCSD(T) within RPA+ single point on HSE06's orbitals, in the DFT code, 2 runs (97 atoms): 6,675 to 6,866 s each on 60 vCPUs (Intel Xeon)."]}